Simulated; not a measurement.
{"formula": "Cu2CdGeSe4", "space_group": "Pmn2_1", "property": "doping limits", "method": {"name": "r²SCAN supercells of the charged native defects, at one k-point, corrected for their size, and set against HSE06's band edges", "program": "VASP 6.6.1, with our DFT code for the band edges and the permittivity, and pydefect 0.10.1 for the correction", "known_error": "Where two crystals' limits differed by 0.75 eV or more, the one with the lower value had reached the higher measured carrier density in 26 of 26 p-type pairs, mostly against three oxides, and 36 of 47 n-type ones, and in wide gaps the limits can be too hopeful by 0.7 eV or more."}, "notes": ["The limits are from vacancies of Cu, Cd, Ge and Se; interstitial Cu, Cd, Ge and Se; the antisites Se on Cu, Se on Cd, Se on Ge, Cu on Se, Cd on Se, Cd on Cu, Ge on Cu, Ge on Cd, Cu on Cd, Cu on Ge, Cd on Ge and Ge on Se. Net charges are in brackets, with any spin. With its electrons paired, each is taken at its usual charges, or, if it has none, at growing charges of both signs, up to one that is too great for it, and beyond 4 only as far as its ions' full charges lead. Unpaired electrons are tried where one of those states has a level for them. A listed state needn't be the defect's stable one anywhere in the gap, and at a high charge may include carriers that the host traps beside it. The supercell has 48 atoms, and its images lie 9.6 Å apart. There, at one mean-value k-point, away from Γ, VASP relaxed 112 defect structures with PBEsol, and then, with r²SCAN, each defect's best at each charge that it held. A relaxation stops, often at its first step in the second functional, once it is predicted to gain under 4 meV more in the first or 8 meV in the second, and that gain is counted. One that runs out of steps may have up to 50 meV left. The size correction (after Kumagai and Oba) uses a static permittivity of 12.0 to 12.6 by axis, from our DFT code's perturbation theory with r²SCAN. That functional gives this crystal a direct gap of only 0.21 eV, so the permittivity is a rough one, from a coarse k-mesh that avoids the points of high symmetry.", "A limit is the Fermi level at which the first of these native defects costs nothing, and says nothing of whether a dopant dissolves or is shallow.", "The remaining notes are on the crystal's structure and ground state.", "r²SCAN puts Cu's and Ag's filled d levels too high, so such a compound's gap is typically 0.6 to 1.1 eV too narrow, and can close."], "caution": "Some of these results are doubtful; see the notes after them.", "values": {"host_band_gap_eV": 0.94, "p_type_limit_above_valence_band_eV": 0.11, "n_type_limit_below_conduction_band_eV": 0.25, "growth_for_these_limits": "the only one that competing phases leave"}, "structure": {"cell": {"a": 8.102, "b": 6.891, "c": 6.62}, "sites": [["Cu", "4b", 0.2486, 0.1723, 0], ["Cd", "2a", 0, 0.3446, 0.4961], ["Ge", "2a", 0, 0.6745, 0.995], ["Se", "2a", 0, 0.3389, 0.8984], ["Se", "2a", 0, 0.7048, 0.3575], ["Se", "4b", 0.2336, 0.8463, 0.8627]], "relaxed_in": "r²SCAN", "starting_structure": "a calculated one from the Open Quantum Materials Database"}, "ground_state": {"method": "r²SCAN", "program": "our DFT code", "energy_above_hull_meV_per_atom": 6, "magnetic_order": "none"}, "notes_on_the_results": {"notes": ["Aligned by the mean electrostatic potential, HSE06's valence-band top lies 0.55 eV below r²SCAN's, and its conduction-band bottom 0.17 eV above r²SCAN's, whose gap is 0.21 eV with the supercell's settings. The chemical potentials are bounded by the crystal's competing phases, calculated in our DFT code with r²SCAN at 0 K. Any lower form of its own formula is ignored. These energies put the crystal 6 meV per atom above its competing phases of other formulas, which is within the functional's error, so it is taken as level with them, which narrows the chemical potentials' range or fixes them.", "p-type limit: 0.11 eV, counted from the valence-band top into the gap. With the Fermi level there, Cd on Cu (+) costs nothing. By HSE06's edges that is too near the edge to tell whether p-type doping is hindered. This is with chemical potentials, counted from the elements at 0 K, of −0.20 eV for Cu, −1.05 eV for Cd, 0.00 eV for Ge and −0.48 eV for Se, in equilibrium with elemental Ge, solid CdSe from the Materials Project, solid GeSe₂ from the Materials Project and solid Cu₅Ge₂Se₇ (structure by analogy). The limit depends on how stable solid Cu₅Ge₂Se₇ really is, for which only a predicted structure was used.", "In that growth, with the Fermi level at the valence-band top, the formation energies, in the order in which the donors would pin it, are −0.11 eV for Cd on Cu (+), 0.26 eV for Ge on Cd (2+), 0.79 eV for Ge on Cu (3+), 0.71 eV for Ge on Cu (2+, spin 1/2), 0.36 eV for Ge on Cd (+, spin 1/2), 1.10 eV for interstitial Ge (2+), 1.53 eV for interstitial Cd (2+), 0.79 eV for interstitial Cu (+), 0.80 eV for Ge on Cu (+), 2.82 eV for Cd on Se (2+), 1.81 eV for Cu on Se (+), 1.98 eV for interstitial Ge (+, spin 1/2), 1.98 eV for Se on Cu (+), 2.49 eV for interstitial Cd (+, spin 1/2) and 2.64 eV for Cd on Se (+, spin 1/2). Where a defect costs more at a greater charge, by these energies it never takes that charge with the Fermi level in the gap. Cd on Cu (+) has 4 Se at 2.63 to 2.65 Å, where Cu had 4 Se at 2.40 to 2.43 Å.", "n-type limit: 0.25 eV, counted from the conduction-band bottom into the gap. With the Fermi level there, the Cu vacancy (−) costs nothing. By HSE06's edges that is too near the edge to tell whether n-type doping is hindered. This is in the same growth. The limit depends on how stable solid Cu₅Ge₂Se₇ really is, for which only a predicted structure was used.", "In that growth, with the Fermi level at the conduction-band bottom, the formation energies, in the order in which the acceptors would pin it, are −0.25 eV for the Cu vacancy (−), −0.16 eV for Cu on Cd (−), 0.16 eV for the Cd vacancy (2−), 0.91 eV for Cd on Ge (2−), 1.03 eV for Cu on Ge (2−, spin 1/2), 1.64 eV for Cu on Ge (3−), 1.55 eV for Ge on Se (2−), 3.26 eV for the Ge vacancy (4−), 2.49 eV for the Ge vacancy (3−, spin 1/2), 0.90 eV for the Cd vacancy (−, spin 1/2), 0.96 eV for Cd on Ge (−, spin 1/2), 2.94 eV for Cu on Se (3−), 2.09 eV for the Se vacancy (2−), 4.28 eV for Cd on Se (4−), 2.22 eV for the Ge vacancy (2−), 2.61 eV for Cu on Se (2−, spin 1/2), 3.17 eV for Cd on Se (2−), 3.50 eV for interstitial Se (2−), 1.87 eV for the Se vacancy (−, spin 1/2), 2.24 eV for Cu on Se (−), 2.69 eV for the Ge vacancy (−, spin 1/2) and 3.03 eV for interstitial Se (−, spin 1/2). Where a defect costs more at a greater charge, by these energies it never takes that charge with the Fermi level in the gap. Around the Cu vacancy (−), its 4 nearest Se (at first 2.40 to 2.43 Å away) move about 0.1 Å inwards.", "The Se vacancy (2+), the Se vacancy (+), interstitial Ge (4+), interstitial Ge (3+), Se on Cu (3+), Se on Cu (2+), Se on Cd (4+), Se on Cd (2+), Se on Cd (3+), Se on Cd (+), Se on Ge (2+), Se on Ge (+), Cu on Se (3+), Cu on Se (2+), Cd on Se (4+) and Cd on Se (3+) are left out, since each doesn't hold that charge here, and takes electrons from the valence band or from distant atoms. Cd on Se (−) and Cd on Se (3−) are left out, since each doesn't hold that charge here, and gives electrons to the conduction band or to distant atoms. Whether a defect holds a charge was tested only in PBEsol or r²SCAN, so a state that is left out might be held with the Fermi level between r²SCAN's band edge and HSE06's. The p-type limit lies beyond r²SCAN's own band edge, so such a state could pin the Fermi level sooner. A hole or an electron in a wide orbital that is made of a band's own states is taken to move with that band's edge from r²SCAN to HSE06. The formation energies above include that change, which is 0.17 eV for interstitial Cd (+, spin 1/2), 0.17 eV for interstitial Ge (+, spin 1/2), 1.11 eV for Cd on Se (2+), 0.55 eV for Cd on Se (+, spin 1/2), 0.55 eV for the Cd vacancy (−, spin 1/2) and 0.55 eV for the Ge vacancy (−, spin 1/2).", "Another form of this crystal is 3 meV per atom lower, so this one may be unstable to a distortion that this supercell can't hold."]}, "run_times": {"this_property": ["Our DFT code, r²SCAN single point (16 atoms, 36 k-points): 26 s on 4 vCPUs (AMD EPYC).", "Our DFT code, HSE06 single point, 2 runs (16 atoms, 54 k-points): 4.3 to 4.7 min each on 16 vCPUs (AMD EPYC).", "Our DFT code, HSE06 single point with band energies (16 atoms, 54 k-points, bands at 4 k-points): 7.3 min on 16 vCPUs (AMD EPYC).", "Our DFT code, r²SCAN single point with band energies (16 atoms, 54 k-points, bands at 4 k-points): 33 s on 4 vCPUs (AMD EPYC).", "Our DFT code, r²SCAN DFPT permittivity and Born charges with their ground state (16 atoms, 36 k-points): 11 min on 16 vCPUs (AMD EPYC).", "Our DFT code, r²SCAN DFPT Γ-point phonons with their ground state (16 atoms, 36 k-points): 98 min on 16 vCPUs (AMD EPYC).", "pydefect, finite-size charge corrections, 152 runs: 1 to 3 s each on 4 vCPUs, summing to 6.1 min.", "Its runs, timed or not, include those on the perfect crystal, and any on an element, but not those behind its hull of competing phases."]}}